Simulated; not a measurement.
{"formula": "Ge4As2Te7", "space_group": "R-3m", "property": "vacancy", "of": {"defect": "Te vacancy", "charge": 0}, "method": {"name": "r²SCAN+rVV10 supercell, relaxed in a fixed cell", "program": "dft", "known_error": "In 25 pure metals the vacancy's energy was 0.3 eV from the measured one on average and up to 1.1 eV off, and five vacancies other than O's in compounds with a gap were 0.2 to 1.1 eV too low; no alloy or metallic compound was checked, and of magnetic compounds only two oxides, whose O vacancies were 0.3 and 0.9 eV too high."}, "notes": ["Only the neutral defect was calculated, though in a crystal with a gap a charged one may cost less.", "An element's sites are numbered in the order in which the structure lists them.", "The values leave out spin–orbit coupling.", "The remaining notes are on the crystal's structure and ground state.", "With spin–orbit coupling a gap in r²SCAN+rVV10 is usually too narrow, so it needn't be nearer the real one than the gap without."], "caution": "The crystal's structure or ground state is in some doubt; see the notes after the results.", "structure": {"cell": {"a": 4.141, "c": 71.052}, "sites": [["Ge", "6c", 0, 0, 0.0737], ["Ge", "6c", 0, 0, 0.3088], ["As", "6c", 0, 0, 0.4569], ["Te", "3a", 0, 0, 0], ["Te", "6c", 0, 0, 0.145], ["Te", "6c", 0, 0, 0.2358], ["Te", "6c", 0, 0, 0.3822]], "relaxed_in": "r²SCAN+rVV10", "starting_structure": "a calculated one from the Materials Project"}, "values": {"formation_energy_with_its_atom_put_in_its_element_eV": null, "element_as": null, "change_of_net_moment_muB": null}, "ground_state": {"method": "r²SCAN+rVV10", "program": "dft", "energy_above_hull_meV_per_atom": 38, "magnetic_order": "none"}, "notes_on_the_results": {"notes": ["Its energy isn't settled. The crystal itself has a lower form, into which the defect lets it relax. With the atom put back, the supercell of 91 atoms relaxes to 7 meV per atom under the crystal, or 0.59 eV in all. There As has moved furthest, by 0.26 Å, and to within 0.1 Å the space group is Cm. In a supercell of 91 atoms that repeats every 11.0 Å, the calculation gave 1.23 eV for the vacancy on Te2, against trigonal Te (space group P3_121). The vacancy is set against the supercell relaxed without it, which lies 0.59 eV under the undistorted crystal. A lone vacancy's energy in this crystal may be very different, so nothing here counts as a value. A learned potential (PET-OMat) gave DFT its first guess. A further starting structure for DFT, on one of the sites, had a new bond between two of the vacancy's As neighbours. That gave no clearly lower form.", "The remaining notes are on the crystal's structure and ground state.", "In r²SCAN+rVV10, a gap as narrow as this crystal's is often half the real one, or less."]}, "run_times": {"this_property": ["The learned potential PET-OMat, relaxations of a supercell with a vacancy (90 atoms, 4 defect positions): 50 s on 16 vCPUs (Intel Xeon).", "r²SCAN+rVV10 relaxation in a fixed cell, 9 runs (9 k-points): from 2.0 min (90 atoms, 7 steps) to 9.4 min (90 atoms, 18 steps) on 16 vCPUs (AMD EPYC), summing to 57 min.", "r²SCAN+rVV10 single point, 24 runs: from 15 s (13 atoms, 63 k-points) to 4.4 min (90 atoms, 9 k-points, spin-polarised) on 16 vCPUs (AMD EPYC), summing to 66 min.", "Together these used 33 vCPU-hours.", "Its runs, timed or not, include those on the perfect crystal, but not any shared ones behind its element's energy."]}}